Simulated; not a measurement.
{"formula": "ScAlCr2S6", "space_group": "R3", "property": "electric field gradients and quadrupole couplings", "method": {"name": "r²SCAN", "program": "dft", "known_error": "In our tests on 74 crystals, none a known magnet or with a U, 83 quadrupole couplings lay typically 10% from the measured ones, but small ones can be far off, and in four salts with nearly degenerate d orbitals Fe's Mössbauer splittings were mostly 1.6 to 3 times too large."}, "notes": ["The gradients are for atoms at rest. Vzz is the tensor's principal value of largest size. A coupling is the size of eQVzz/h, for the isotope's tabulated quadrupole moment Q (Stone, IAEA, INDC(NDS)-0833, 2021). A site's number counts its element's sites in the structure's order.", "The gradients are those of the magnetic state, whose order, uneven filling of the orbitals or slight distortion can give a site a gradient or an asymmetry that the structure's symmetry forbids. Where it makes a site's atoms differ, the largest is given. An NQR line leaves out the hyperfine field of that order, which would split it.", "The remaining notes are on the crystal's structure and ground state.", "r²SCAN can choose the wrong magnetic order, or give one to a crystal that really has none."], "caution": "The crystal's structure or ground state is in some doubt; see the notes after the results.", "values": {"sites": {"Sc": {"Vzz_1e21_V_per_m2": 0.039, "asymmetry": 0.0, "isotope": "45Sc", "quadrupole_coupling_size_MHz": 0.207, "highest_NQR_line_MHz": 0.044}, "Al": {"Vzz_1e21_V_per_m2": 0.24, "asymmetry": 0.0, "Vzz_axis": "along c", "isotope": "27Al", "quadrupole_coupling_size_MHz": 0.859, "highest_NQR_line_MHz": 0.258}, "Cr1": {"Vzz_1e21_V_per_m2": -0.49, "asymmetry": 0.0, "isotope": "53Cr", "quadrupole_coupling_size_MHz": 1.79, "highest_NQR_line_MHz": 0.895}, "Cr2": {"Vzz_1e21_V_per_m2": 0.115, "asymmetry": 0.0, "isotope": "53Cr", "quadrupole_coupling_size_MHz": 0.418, "highest_NQR_line_MHz": 0.209}, "S1": {"Vzz_1e21_V_per_m2": -7.08, "asymmetry": 0.39, "isotope": "33S", "quadrupole_coupling_size_MHz": 11.9, "highest_NQR_line_MHz": 6.09}, "S2": {"Vzz_1e21_V_per_m2": 5.46, "asymmetry": 0.56, "isotope": "33S", "quadrupole_coupling_size_MHz": 9.15, "highest_NQR_line_MHz": 4.81}}}, "structure": {"cell": {"a": 6.132, "c": 16.691}, "sites": [["Sc", "3a", 0, 0, 0], ["Al", "3a", 0, 0, 0.4987], ["Cr", "3a", 0, 0, 0.3075], ["Cr", "3a", 0, 0, 0.8091], ["S", "9b", 0.003, 0.3189, 0.8997], ["S", "9b", 0.0173, 0.7076, 0.4049]], "relaxed_in": "r²SCAN", "starting_structure": "a calculated one from the Alexandria database"}, "ground_state": {"method": "r²SCAN", "program": "dft", "energy_above_hull_meV_per_atom": 68, "magnetic_order": "ferromagnetic"}, "notes_on_the_results": {"notes": ["By Löwdin's projections, Al's p orbital along the axis of Vzz holds 0.57 electrons, and the two across it 0.58 each on average. These counts move charge from anions to cations, so they compare only between sites with like neighbours, and to about 0.03 electron. In our tests an imbalance of under 0.2 electron followed the gradient poorly.", "The remaining notes are on the crystal's structure and ground state.", "Without a U, the gap in r²SCAN of a compound with moments on an open d shell can be several times too narrow."]}, "run_times": {"this_property": ["r²SCAN single point with electric field gradients (10 atoms, 256 k-points, spin-polarised): 15 s on 16 vCPUs (AMD EPYC).", "r²SCAN single point (10 atoms, 256 k-points, spin-polarised): 18 s on 16 vCPUs (AMD EPYC).", "Together these used 8.8 vCPU-minutes."]}}